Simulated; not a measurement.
{"formula": "Ag5ScF8", "space_group": "I-4", "property": "relaxed structure and formation energy", "method": {"name": "r²SCAN", "program": "dft", "known_error": "On oxides and halides in our tests, it missed measured formation enthalpies by 0.07 eV per atom and volumes by 1% on average. Its competing phases and elements may have used any of our builds. Put on one zero, their energies agreed within 0.13 meV per atom in nine of ten, but about one magnetic run in fifty ended in another state."}, "notes": ["A learned potential took the relaxation's first steps, and DFT finished it. No distortion of lower symmetry was looked for, except any that an order of spins or orbitals brings, so the crystal may be unstable against one.", "The hull is built from a list of measured and predicted phases of these elements, in the same method. Most of those were relaxed by a learned potential and then loosely by DFT, which in a few left the potential's cell as it was.", "In our tests the cohesive energies of 22 transition metals missed by 0.4 eV per atom on average, and a compound carries its elements' errors in proportion.", "A label such as Ag1 counts that element's sites, in the structure's order.", "The formation energy is relative to fcc Ag, hcp Sc (ferromagnetic in r²SCAN, unlike the real metal; the moments lower that metal by about 40 meV per Sc atom) and F₂ molecules.", "r²SCAN puts Cu's and Ag's filled d levels too high, so such a compound's gap is typically 1 to 2 eV too narrow, and can close."], "values": {"formation_energy_eV_per_atom": -2.035, "energy_above_hull_meV_per_atom": 16, "cohesive_energy_eV_per_atom": 3.85, "band_gap_eV": 1.11, "gap_is_direct": false, "least_direct_gap_eV": 1.26, "density_g_per_cm3": 6.77, "volume_Å3_per_atom": 12.9, "magnetic_order": "none", "dimensions_of_bonding": 3, "is_polar": false, "nearest_neighbours_Å": {"Sc–F": 2.1, "Ag–F": 2.35}, "neighbours": {"Ag1": "8 F (4 at 2.35 and 4 at 2.92 Å) and 4 Ag at 3.07 Å", "Ag2": "8 F at 2.43 to 2.83 Å and 3 Ag (2 at 2.91 and 1 at 3.07 Å)", "Sc": "8 F (4 at 2.10 and 4 at 2.19 Å) [ScF₈ triangular dodecahedron]", "F1": "1 Sc at 2.19 Å and 5 Ag at 2.35 to 2.83 Å", "F2": "1 Sc at 2.10 Å and 5 Ag at 2.43 to 2.92 Å"}, "shortest_distances_of_other_pairs_Å": {"Ag–Sc": 3.43}, "lowest_mixture_of_other_formulas": [{"formula": "Ag2ScF5", "space_group": "Pnma", "share_of_atoms": 0.571, "formation_energy_eV_per_atom": -2.72, "structure_is_by_analogy": true}, {"formula": "AgF", "space_group": "P6_3/mmc", "share_of_atoms": 0.429, "formation_energy_eV_per_atom": -1.159, "structure_is_from": "our own calculations"}], "energy_above_that_mixture_meV_per_atom": 16}, "structure": {"cell": {"a": 7.071, "c": 7.222}, "sites": [["Ag", "2a", 0, 0, 0], ["Ag", "8g", 0.094, 0.2521, 0.6671], ["Sc", "2c", 0, 0.5, 0.25], ["F", "8g", 0.0518, 0.329, 0.0016], ["F", "8g", 0.0709, 0.224, 0.3321]], "relaxed_in": "r²SCAN", "before_relaxation": {"source": "a guess, made by putting other elements into another crystal's structure, and relaxing or resizing it with learned potentials", "space_group": "I-4", "cell": {"a": 7.056, "c": 7.217}, "sites": [["Ag", "2a", 0, 0, 0], ["Ag", "8g", 0.0939, 0.2526, 0.665], ["Sc", "2c", 0, 0.5, 0.25], ["F", "8g", 0.0529, 0.3294, 0.0006], ["F", "8g", 0.0715, 0.223, 0.3305]]}}, "notes_on_the_results": {"notes": ["Through its 8 F, Ag1 shares faces with 8 Ag, edges with 4 Sc, and corners with 8 Ag. Through its 8 F, Ag2 shares faces with 6 Ag and 2 Sc, edges with 4 Ag, and corners with 6 Ag and 2 Sc. Through its 8 F, Sc shares faces with 8 Ag, edges with 4 Ag, and corners with 8 Ag.", "The AgF in the mixture lies 20 meV per atom below a measured form, which is in space group Fm-3m (COD 9008598).", "Learned potentials relaxed some other structures of this formula and put them higher, and DFT didn't calculate them, so one may still be lower. The nearest is in space group C2, and is estimated to lie about 20 meV per atom higher.", "The relaxed crystal is itself among the listed phases, one built by analogy with a form of TlAg₅F₈.", "No lower state came from starting with parallel or opposed spins.", "The band gap is indirect, from the zone-boundary point k = (0.5, 0.5, 0) to Γ. The least direct gap lies at Γ. Here k is in the reciprocal axes of the conventional cell."]}, "run_times": {"relaxation_and_ground_state": ["The learned potential PET-MAD, first guess at the structure, which DFT may not use (14 atoms): 10 s on 4 vCPUs (AMD EPYC).", "r²SCAN single point, 4 runs (14 atoms): from 6 s (32 k-points, light settings) to 21 s (6×6×6 k-mesh) on 4 vCPUs (AMD EPYC), summing to 59 s.", "r²SCAN relaxation (14 atoms, 4×4×4 k-mesh, 5 steps): 18 s on 4 vCPUs (AMD EPYC).", "r²SCAN single point with band energies, 2 runs (14 atoms, 4×4×4 k-mesh): 12 s (bands at 8 k-points) and 17 s (bands at 42 k-points) on 4 vCPUs (AMD EPYC).", "Together these used 7.7 vCPU-minutes."]}}